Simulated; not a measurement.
{"formula": "Nb2C", "space_group": "Pnma", "property": "electron–phonon coupling and superconductivity", "method": {"name": "Harmonic phonons and their coupling to the electrons by linear response in r²SCAN, without spin–orbit coupling, and then the isotropic Eliashberg equations, with an assumed μ* of 0.13, the conventional value (arXiv:cond-mat/9604124), which we take at the phonons' root mean square energy", "program": "dft", "known_error": "In our tests on 39 superconductors it gave 0.3 to 5.5 times the measured transition temperature, and typically 1.3 times, on 20 its λ was typically 1.5 times the value inferred from experiment, and a few metals that hardly superconduct, or don't, got transitions of up to 12 K."}, "notes": ["The mesh of phonons stands for a supercell 12 Å wide. The electrons' smearing of 0.4 eV, with which the phonons were calculated, can hide a weak charge-density wave. For the sums over the Fermi surface, the phonons and their coupling were interpolated onto a much denser mesh.", "A transition temperature of zero means that none was found down to 0.1 K."], "structure": {"cell": {"a": 10.973, "b": 3.093, "c": 4.976}, "sites": [["Nb", "4c", 0.0461, 0.25, 0.246], ["Nb", "4c", 0.2033, 0.25, 0.7348], ["C", "4c", 0.3757, 0.25, 0.4902]], "relaxed_in": "r²SCAN", "starting_structure": "a calculated one from the Materials Project"}, "values": {"electron_phonon_coupling_lambda": 0.17, "lambda_by_the_element_that_moves": {"Nb": 0.14, "C": 0.03}, "three_lowest_branches_share_of_lambda_percent": 20, "most_strongly_coupled_share_of_the_zone_that_gives_half_of_lambda_percent": 36, "superconducting_temperature_K": 0.0, "superconducting_temperature_at_other_mu_star_K": {"0.10": 0, "0.16": 0}, "superconducting_temperature_anisotropic_K": 0.0, "sommerfeld_coefficient_with_phonon_enhancement_mJ_per_K2_per_mol_of_formula_units": 1.6, "states_of_both_spins_at_fermi_level_per_eV_per_atom": 0.2, "plasma_energy_eV": 2.2, "root_mean_square_fermi_speed_1e6_m_per_s": 0.37, "coupling_weighted_logarithmic_mean_phonon_energy_meV": 26, "coupling_weighted_root_mean_square_phonon_energy_meV": 36, "lambda_times_mean_square_phonon_energy_meV2": 230, "phonon_energy_below_which_half_of_lambda_lies_meV": 24, "highest_phonon_energy_meV": 83}, "measured": ["Measured on Nb2C (orthorhombic): Sommerfeld coefficient 0.28 mJ/(K²·mol of atoms) (low-temperature specific heat).", "Measured on NbC0.5 (alloy, orthorhombic): Sommerfeld coefficient 0.559 mJ/(K²·mol of atoms)."], "ground_state": {"method": "r²SCAN", "program": "dft", "energy_above_hull_meV_per_atom": 0, "magnetic_order": "none"}, "notes_on_the_results": {"notes": ["With an eighth of the points on the mesh for the Fermi surface, λ comes out 11% lower. That is usually mostly the coarser mesh's own error, and no error bar. The full mesh's density of states is within 3% of the converged one. The phonons' own mesh wasn't refined. At q = (0.5, 0, 0), q = (0.5, 0, 0.5), q = (0.5, 0.5, 0) and q = (0.5, 0.5, 0.5) in the reciprocal axes of the cell that is given, where a distortion would double the primitive cell, the phonons are merely interpolated, so an instability there could be missed."]}, "run_times": {"this_property": ["r²SCAN single point, 2 runs (12 atoms): 9 s (64 k-points) and 22 s (480 k-points) on 4 vCPUs (AMD EPYC).", "r²SCAN relaxation (12 atoms, 240 k-points, 3 steps): 6 s on 16 vCPUs (AMD EPYC).", "r²SCAN DFPT electron–phonon coupling with its ground state, Boltzmann resistivity and Eliashberg equations (12 atoms, 216 k-points, 8-point q-mesh, 4,096-point fine k- and q-mesh): 68 min on 60 vCPUs (Intel Xeon).", "Together these used 68 vCPU-hours."]}}